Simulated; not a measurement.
{"formula": "K11Cd2Sb5", "space_group": "P-1", "property": "Mössbauer parameters", "of": {"nucleus": "121Sb"}, "method": {"name": "r²SCAN+rVV10", "program": "dft", "known_error": "In our tests its isomer shifts missed 16 measured ones by 0.5 mm/s on average, and its quadrupole couplings missed 83 measured ones of various elements, three of them Sb's, by 10% in the median."}, "notes": ["The parameters are for atoms at rest. Velocities are for the γ ray of 37.13 keV. The coupling is eQVzz, for the ground level's tabulated quadrupole moment Q of −543 mb (Stone, IAEA, INDC(NDS)-0833, 2021). A site's number counts its element's sites in the structure's order.", "The isomer shift is against InSb, from the density at the nucleus by a straight line that is fitted to the measured shifts of 16 sites. In our tests that line put InSb itself at +0.47 mm/s, and not at zero. How well it ranks similar crystals hasn't been tested.", "Spin–orbit coupling is left out, which can move the gradients at and beside Sb. In our tests it moved some heavy elements' by next to nothing, and Bi's in Bi₂Se₃ by over half.", "The remaining notes are on the crystal's structure and ground state.", "Without spin–orbit coupling, a narrow gap in r²SCAN+rVV10 of a compound of Sb, Te, Hg or Tl can be too wide as well as too narrow."], "structure": {"cell": {"a": 9.869, "b": 11.942, "c": 12.773, "alpha": 103.54, "beta": 97.24, "gamma": 107.61}, "sites": [["K", "2i", 0.054, 0.2069, 0.2668], ["K", "2i", 0.126, 0.4067, 0.0169], ["K", "2i", 0.1428, 0.9245, 0.0362], ["K", "2i", 0.2058, 0.0594, 0.5711], ["K", "2i", 0.2057, 0.5785, 0.5703], ["K", "2i", 0.3056, 0.3945, 0.776], ["K", "2i", 0.3428, 0.9082, 0.7839], ["K", "2i", 0.3663, 0.8262, 0.4404], ["K", "2i", 0.365, 0.334, 0.469], ["K", "2i", 0.3958, 0.7508, 0.1415], ["K", "2i", 0.4157, 0.2712, 0.1351], ["Cd", "2i", 0.0543, 0.5429, 0.2824], ["Cd", "2i", 0.0539, 0.8752, 0.2859], ["Sb", "2i", 0.0004, 0.2641, 0.5518], ["Sb", "2i", 0.1899, 0.1318, 0.8655], ["Sb", "2i", 0.1915, 0.6472, 0.8661], ["Sb", "2i", 0.3389, 0.5275, 0.2997], ["Sb", "2i", 0.3403, 0.0442, 0.308]], "relaxed_in": "r²SCAN+rVV10", "starting_structure": "a calculated one from the Materials Project"}, "values": {"sites": {"Sb1": {"isomer_shift_mm_per_s": 0.76, "quadrupole_coupling_mm_per_s": 8.78, "Vzz_1e21_V_per_m2": -20.0, "asymmetry": 0.36, "Vzz_axis": "at 88° to its shortest bond (to Cd)"}, "Sb2": {"isomer_shift_mm_per_s": 0.92, "quadrupole_coupling_mm_per_s": -7.6, "Vzz_1e21_V_per_m2": 17.3, "asymmetry": 0.39, "Vzz_axis": "towards a neighbouring Cd"}, "Sb3": {"isomer_shift_mm_per_s": 0.96, "quadrupole_coupling_mm_per_s": -7.26, "Vzz_1e21_V_per_m2": 16.6, "asymmetry": 0.45, "Vzz_axis": "towards a neighbouring Cd"}, "Sb4": {"isomer_shift_mm_per_s": 0.92, "quadrupole_coupling_mm_per_s": -7.3, "Vzz_1e21_V_per_m2": 16.6, "asymmetry": 0.51, "Vzz_axis": "towards a neighbouring Cd"}, "Sb5": {"isomer_shift_mm_per_s": 0.89, "quadrupole_coupling_mm_per_s": -7.26, "Vzz_1e21_V_per_m2": 16.6, "asymmetry": 0.48, "Vzz_axis": "towards a neighbouring Cd"}}, "mean_isomer_shift_mm_per_s": 0.89}, "ground_state": {"method": "r²SCAN+rVV10", "program": "dft", "energy_above_hull_meV_per_atom": 0, "magnetic_order": "none"}, "notes_on_the_results": {"notes": ["By Löwdin's projections, Sb1's valence shell holds 1.78 s and 4.71 p electrons, of which the p orbital along the axis of Vzz holds 1.69 electrons, and the two across it 1.51 each on average; Sb2's valence shell holds 1.77 s and 4.75 p electrons, of which the p orbital along the axis of Vzz holds 1.46 electrons, and the two across it 1.64 each on average; Sb4's valence shell holds 1.77 s and 4.75 p electrons, of which the p orbital along the axis of Vzz holds 1.47 electrons, and the two across it 1.64 each on average. These counts move charge from anions to cations, so they compare only between sites with like neighbours, and to about 0.03 electron. In our tests an imbalance of under 0.2 electron followed the gradient poorly. In a few test crystals an s electron was worth about −19 mm/s of shift, and a p electron +1."]}, "run_times": {"this_property": ["r²SCAN+rVV10 single point with electric field gradients (36 atoms, 36 k-points): 73 s on 16 vCPUs (AMD EPYC).", "r²SCAN+rVV10 single point (36 atoms, 36 k-points): 92 s on 16 vCPUs (AMD EPYC).", "Together these used 44 vCPU-minutes."]}}